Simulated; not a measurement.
{"formula": "Cu5In", "space_group": "P-62m", "property": "orbital make-up of the electronic states", "method": {"name": "r²SCAN, with Löwdin's projections of the states", "program": "our DFT code", "known_error": "In our tests on 61 crystals, our DFT code and VASP agreed within 0.05 eV on a centre and 1 point on a share nine times in ten, but another choice of orbitals often changes a share by 10 to 60% of itself, and typically moves a centre by 0.1 eV, or by 0.3 for an early metal's d and 0.7 for a metal's p."}, "notes": ["Our DFT code projects the states on free atoms' orbitals, made orthogonal by Löwdin's method, and our own script averages over energy, so counts and shares are approximate.", "A shell's centre is the mean energy of the middle 80% of its filled states, over all its element's atoms, and its marks are the means around their 10% and 90% points. Its count includes its share of the bonds, so a formally empty shell has one too.", "Energies are from the Fermi level, and states are counted down to −12 eV, or −17 for In 5s and In 5p. A shell may have gaps between its marks, so its centre is a mean and needn't be a level. Weight in a distant band can pull a mark far out, and the centre too.", "Densities of states are of both spins, and are converged to about 5%, except beside narrow peaks and in dips. Those at the Fermi level are averaged over about 0.1 eV, so beside a steep edge they take in its tail.", "These states are calculated without spin–orbit coupling, which would split In 5p."], "caution": "Some of these results are doubtful; see the notes after them.", "structure": {"cell": {"a": 4.599, "c": 4.268}, "sites": [["Cu", "2c", "1/3", "2/3", 0], ["Cu", "3g", 0.3618, 0, 0.5], ["In", "1a", 0, 0, 0]], "relaxed_in": "r²SCAN", "starting_structure": "a calculated one from the Alexandria database"}, "values": {"filled_shells": {"Cu 3d": {"electrons_per_atom": 9.8, "centre_eV": -3.16, "lower_mark_eV": -4.5, "upper_mark_eV": -2.1}, "In 5s": {"electrons_per_atom": 1.3, "centre_eV": -6.67, "lower_mark_eV": -9.3, "upper_mark_eV": -1.4}, "In 5p": {"electrons_per_atom": 2.9, "centre_eV": -3.85, "lower_mark_eV": -7.0, "upper_mark_eV": -0.6}}, "states_at_the_fermi_level_per_eV_per_atom": 0.28, "mean_states_per_eV_per_atom_in_ranges_from_the_fermi_level": {"−1.5 to 0 eV": 0.35, "−0.3 to 0 eV": 0.29, "0 to 0.3 eV": 0.29, "0 to 1.5 eV": 0.27}, "shares_at_the_fermi_level_percent": {"In 5p": 27, "Cu 3d": 26, "In 5s": 5, "the rest": 42}, "states_at_the_fermi_level_per_eV_per_atom_of_its_element": {"Cu 3d": 0.088, "In 5s": 0.083, "In 5p": 0.45}}, "ground_state": {"method": "r²SCAN", "program": "our DFT code", "energy_above_hull_meV_per_atom": 35, "magnetic_order": "none"}, "notes_on_the_results": {"notes": ["Within 1.5 eV of the Fermi level the density of states, per eV and atom and averaged over about 0.1 eV, is highest (0.48) at the lower end of that range. Within 1.5 eV of the Fermi level it is lowest (0.23) at +1.45 eV.", "The rest of the states lies in shells that aren't named, such as most elements' outer s, or in no orbital, as between the atoms. At the Fermi level it is so large that the named shells are a poor description. Most metals' empty p shells aren't projected on, so their neighbours' counts and shares take in part of that weight."]}, "run_times": {"this_property": ["Our DFT code, r²SCAN single point with density of states (6 atoms, 648 k-points, 4,335-point k-mesh for the density of states): 44 s on 4 vCPUs (AMD EPYC)."]}}